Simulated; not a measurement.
{"formula": "MnCoGa2", "space_group": "P4/mmm", "property": "surface energy and work function", "of": {"face": "(0 0 1)", "terminations": ["Mn, with Ga at 1.78 Å beneath it as cut", "Ga, with Co at 1.46 Å beneath it as cut"]}, "method": {"name": "r²SCAN on a slab", "program": "dft", "known_error": "In our r²SCAN tests on four faces of Fe and Ni, work functions were 0.25 to 1.0 eV too low, and Fe's mean surface energy matched measurement; other magnets' are untested."}, "notes": ["The slab was started in the crystal's magnetic order, and no other was tried at the face.", "The surface stress is rough: in our test on one face of a metal, it went from 0.8 to 1.9 N/m with the mesh and the thickness.", "The moments are sizes, for each element's outermost atoms, however deep those lie. Each is within a sphere whose radius is about 0.4 of its atom's shortest bond, so a change in that bond at the face changes the value by that alone.", "The cut breaks 50.7 Mn–Ga (2.67 Å) bonds per nm², for the two new faces together.", "The slab's two sides differ, so its energy and stress are their means, and any pair of numbers is in the order of the terminations.", "The slab is bare and stoichiometric. A learned potential (PET-OMat) chose its cut and starting positions, from which r²SCAN relaxed it, with its middle held. A reconstruction may have been missed, and no other thickness was tried.", "The remaining notes are on the crystal's structure and ground state.", "r²SCAN puts the magnetic metals Cr, Fe and Co too low in energy beside many of their compounds, so one that has been made can seem unstable, most of all where that element is among its competing phases.", "r²SCAN can give a metal moments that are too large, or that the real one lacks, and can choose the wrong order."], "values": {"mean_surface_energy_J_per_m2": 1.62, "work_function_eV": [3.61, 3.71], "mean_tensile_surface_stress_averaged_over_directions_N_per_m": -0.8, "outer_atoms_move_out_from_slab_middle_A": [{"Mn": -0.06}, {"Ga": -0.06}], "moment_within_spheres_of_topmost_atoms_μB": [{"Mn": 3.83, "Co": 0.65}, {"Mn": 3.36, "Co": 0.78}], "their_moment_within_spheres_in_the_crystal_μB": [{"Mn": 3.32, "Co": 0.7}, {"Mn": 3.32, "Co": 0.7}]}, "structure": {"cell": {"a": 2.808, "c": 6.494}, "sites": [["Mn", "1a", 0, 0, 0], ["Co", "1b", 0, 0, 0.5], ["Ga", "2h", 0.5, 0.5, 0.2746]], "relaxed_in": "r²SCAN", "starting_structure": "a calculated one from the Alexandria database", "slab": {"atoms": 8, "thickness_A": 13.0, "surface_cell": {"a": 2.81, "b": 2.81, "gamma": 90.0}}}, "ground_state": {"method": "r²SCAN", "program": "dft", "energy_above_hull_meV_per_atom": 49, "magnetic_order": "ferrimagnetic"}, "notes_on_the_results": {"notes": ["Another cut of this face gives 1.6 J/m²."]}, "run_times": {"this_property": ["The learned potential PET-OMat, first guess at the structure, which DFT may not use (4 atoms): 10 s on 4 vCPUs (AMD EPYC).", "The learned potential PET-OMat, screening and relaxations of candidate slabs, 3 runs (at most 96 atoms): from 19 s (1 face) to 88 s (14 faces) on 16 vCPUs (Intel Xeon), summing to 2.3 min.", "r²SCAN relaxation in a fixed cell, 6 runs (spin-polarised, cell with vacuum): from 19 s (8 atoms, 169 k-points, 4 steps) to 69 s (20 atoms, 65 k-points, 7 steps) on 16 vCPUs (AMD EPYC), summing to 4.5 min.", "r²SCAN single point, 6 runs (spin-polarised): from 23 s (8 atoms, 2,000 k-points) to 60 s (16 atoms, 180 k-points, cell with vacuum) on 16 vCPUs (AMD EPYC), summing to 4.8 min.", "r²SCAN single point, 4 runs (spin-polarised): from 35 s (4 atoms, 4,000 k-points) to 89 s (4 atoms, 4,340 k-points) on 4 vCPUs (AMD EPYC), summing to 3.9 min.", "Together these used 3.3 vCPU-hours.", "These runs were for 6 cuts of its faces together."]}}